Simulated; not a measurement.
{"formula": "Sr2GdOsO6", "space_group": "P2_1/c", "property": "electric field gradients and quadrupole couplings", "method": {"name": "r²SCAN", "program": "dft", "known_error": "These runs use the DFT code's usual PAW data, as the ground state did."}, "notes": ["The gradients are for atoms at rest. Vzz is the tensor's principal value of largest size. A coupling is the size of eQVzz/h, for the isotope's tabulated quadrupole moment Q (Stone, IAEA, INDC(NDS)-0833, 2021). A site's number counts its element's sites in the structure's order.", "Spin–orbit coupling is left out, which can move the gradients at and beside Gd and Os. In our tests it moved some heavy elements' by next to nothing, and Bi's in Bi₂Se₃ by over half.", "The gradient at Gd is less sure than the known error says: in our tests on three metals, Gd's was 0.4 to 1.6 times the measured one.", "We haven't compared a gradient at Os with measurement, so the known error doesn't cover it.", "The gradient at Os depends on how its open d shell is filled, which spin–orbit coupling, left out here, can change. In our tests on four salts of Fe with nearly degenerate d orbitals, the splittings were mostly 1.6 to 3 times too large.", "The remaining notes are on the crystal's structure and ground state.", "The magnetic orders were compared without spin–orbit coupling, which is strong on Os, and can change which is lowest.", "r²SCAN can choose the wrong magnetic order, or give one to a crystal that really has none."], "caution": "The crystal's structure or ground state is in some doubt; see the notes after the results.", "values": {"sites": {"Sr": {"Vzz_1e21_V_per_m2": -4.54, "asymmetry": 0.34, "isotope": "87Sr", "quadrupole_coupling_size_MHz": 33.4, "highest_NQR_line_MHz": 5.52}, "Gd": {"Vzz_1e21_V_per_m2": 2.49, "asymmetry": 0.12, "isotope": "155Gd", "quadrupole_coupling_size_MHz": 76.4, "highest_NQR_line_MHz": 38.3}, "Os": {"Vzz_1e21_V_per_m2": 1.53, "asymmetry": 0.62, "isotope": "189Os", "quadrupole_coupling_size_MHz": 31.8, "highest_NQR_line_MHz": 16.9}, "O1": {"Vzz_1e21_V_per_m2": 5.42, "asymmetry": 0.19, "isotope": "17O", "quadrupole_coupling_size_MHz": 3.36, "highest_NQR_line_MHz": 1.0}, "O2": {"Vzz_1e21_V_per_m2": 5.21, "asymmetry": 0.33, "isotope": "17O", "quadrupole_coupling_size_MHz": 3.22, "highest_NQR_line_MHz": 0.947}, "O3": {"Vzz_1e21_V_per_m2": 5.38, "asymmetry": 0.37, "isotope": "17O", "quadrupole_coupling_size_MHz": 3.33, "highest_NQR_line_MHz": 0.974}}}, "structure": {"cell": {"a": 5.806, "b": 5.879, "c": 10.048, "beta": 124.88}, "sites": [["Sr", "4e", 0.26, 0.0386, 0.7506], ["Gd", "2a", 0, 0, 0], ["Os", "2d", 0.5, 0, 0.5], ["O", "4e", 0.1893, 0.0226, 0.2687], ["O", "4e", 0.2709, 0.6952, 0.0408], ["O", "4e", 0.3523, 0.229, 0.0437]], "relaxed_in": "r²SCAN", "starting_structure": "a calculated one from the Open Quantum Materials Database"}, "ground_state": {"method": "r²SCAN", "program": "dft", "energy_above_hull_meV_per_atom": 0, "magnetic_order": "antiferromagnetic", "kind_of_order_is_decided_in_this_method": false}, "notes_on_the_results": {"notes": ["By Löwdin's projections in the DFT code, Os's d orbitals hold 5.69 electrons, and dxy + dx²−y² − (dxz + dyz)/2 − dz² is 0.00, with z along the axis of Vzz. These counts move charge from anions to cations, so they compare only between sites with like neighbours, and to about 0.03 electron. A positive imbalance makes Vzz more positive, but uneven p orbitals, which aren't counted, often outweigh it.", "The gradients are those of the magnetic state, whose order, uneven filling of the orbitals or slight distortion can give a site a gradient or an asymmetry that the structure's symmetry forbids. Where it makes a site's atoms differ, the largest is given. Vzz runs from +1.48 to +1.53 at Os and from +2.29 to +2.49 at Gd. An NQR line leaves out the hyperfine field of that order, which would split it.", "The remaining notes are on the crystal's structure and ground state.", "Without a U, the gap in r²SCAN of a compound with moments on an open d shell can be several times too narrow."]}, "run_times": {"this_property": ["r²SCAN single point with electric field gradients (40 atoms, 80 k-points, spin-polarised): 2.2 min on 16 vCPUs (Intel Xeon).", "r²SCAN single point (40 atoms, 80 k-points, spin-polarised): 3.3 min on 16 vCPUs (Intel Xeon).", "Together these used 89 vCPU-minutes."]}}